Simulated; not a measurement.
{"material": "amorphous B₀.₅Sc₀.₅O₁.₂₉N₀.₁₄ on 4H-SiC", "family": "amorphous insulators on GaN and silicon carbide", "design": {"channel": "4H-SiC", "host": "Sc", "guest": "B", "share": 0.5, "nitrogen": 0.1}, "what": "one periodic stack of amorphous B₀.₅Sc₀.₅O₁.₂₉N₀.₁₄ and 4H-SiC(0001), with two interfaces", "formula": "Sc23B23C120H24N8O69Si120", "method": "Quenched from the melt with the learned potential PET-MAD, and partly relaxed in r²SCAN with the channel's inner planes held. The barriers use this stack's line-up, HSE06 edges for the channel, and dielectric-dependent PBE0 edges for the vibrating glass. The channel is two mirrored halves, whose backs are capped with hydrogen and face each other across a gap.", "check_against_measurements": {"summary": "Barriers for holes were compared with 18 photoemission values from three groups, mostly of simple oxides on GaN. A change of insulator within one group's values was 0.63 eV off, against 1.03 eV for predicting no change, but among the metal oxides alone it was hardly better than predicting no change. Barriers for electrons failed the same check (1.6 eV off, no better than no change), and oxynitrides, the interface's own dipole and the other properties are unchecked.", "properties": {"barrier for holes": {"bar": "missed, with an error in a change of 0.63 eV, where 0.5 was allowed and predicting no change gives 1.03", "least_change_taken_as_resolved": "0.65 eV"}}, "failed": {"barrier for electrons": "an error in a change of 1.63 eV, against a bar of 0.50 and 1.60 for predicting no change"}}, "known_limit": "Against 12 measured cases on GaN and SiC, ten of this method's conduction edges were within about 0.8 eV, as often high as low. MgO's was about 3 eV too low, and that of an oxide of Al and Ti 1.5 eV too high. So a change in the barrier for electrons between insulators was no better than predicting none.", "caveats": ["By our own rule, a cell is partly crystallised if its cations' strongest Bragg peak is over half a perfect crystal's. Glassy ones have 0.15 to 0.4 of it, and some lie between.", "The hybrid's gaps of these glasses can miss those of real films by about 2 eV either way. Silica's is 9.9 eV against a measured 8.9 (Afanas'ev and Stesmans, 2000), and MgO's barriers on GaN are 2.3 eV for holes and 0.1 for electrons, against a measured 1.2 and 2.8 (Supardan and colleagues, 2019)."], "quench_ps": 13.8, "partly_crystallised": false, "strongest_bragg_peak_of_the_cations": 0.25, "barriers_ev": {"electrons": 1.313, "holes": 2.15}, "r2scan_gap_at_one_k_point_ev": 2.228, "largest_force_left_ev_angstrom": 0.12, "structure_from_learned_potential": {"lattice_angstrom": [[9.228, 5.328, 0.0], [-9.228, 5.328, 0.0], [0.0, 0.0, 44.75]], "sites_fractional": [["Si", 0.996, 0.5003, 0.6131], ["Si", 0.164, 0.8342, 0.6134], ["Si", 0.9964, 0.0024, 0.6125], ["Si", 0.1683, 0.3328, 0.6122], ["Si", 0.3294, 0.6679, 0.6118], ["Si", 0.3339, 0.1691, 0.6125], ["Si", 0.5017, 0.5058, 0.6132], ["Si", 0.6637, 0.8349, 0.6118], ["Si", 0.4983, 0.0075, 0.6128], ["Si", 0.6659, 0.3397, 0.6105], ["Si", 0.8325, 0.6697, 0.6154], ["Si", 0.8292, 0.1642, 0.6146], ["C", 0.1632, 0.6663, 0.5986], ["C", 0.3313, 0.0018, 0.5987], ["C", 0.1669, 0.1668, 0.598], ["C", 0.333, 0.5031, 0.5985], ["C", 0.4963, 0.837, 0.5991], ["C", 0.4975, 0.3366, 0.5981], ["C", 0.6673, 0.6699, 0.5987], ["C", 0.8298, 0.0012, 0.5982], ["C", 0.667, 0.1702, 0.599], ["C", 0.8338, 0.5046, 0.5982], ["C", 0.9982, 0.8354, 0.5996], ["C", 0.9979, 0.3325, 0.6001], ["Si", 0.1657, 0.6663, 0.5563], ["Si", 0.3327, 0.0002, 0.5564], ["Si", 0.1668, 0.1664, 0.5562], ["Si", 0.3334, 0.5006, 0.5563], ["Si", 0.4992, 0.834, 0.5563], ["Si", 0.4991, 0.334, 0.5561], ["Si", 0.6673, 0.6673, 0.5566], ["Si", 0.8328, 0.0003, 0.5563], ["Si", 0.6672, 0.1669, 0.5564], ["Si", 0.8338, 0.5015, 0.5563], ["Si", 0.9993, 0.8333, 0.557], ["Si", 0.9992, 0.3329, 0.5569], ["C", 0.1667, 0.5, 0.5422], ["C", 0.3333, 0.8333, 0.5422], ["C", 0.1667, 1.0, 0.5422], ["C", 0.3333, 0.3333, 0.5422], ["C", 0.5, 0.6667, 0.5422], ["C", 0.5, 0.1667, 0.5422], ["C", 0.6667, 0.5, 0.5422], ["C", 0.8333, 0.8333, 0.5422], ["C", 0.6667, 1.0, 0.5422], ["C", 0.8333, 0.3333, 0.5422], ["C", 0.0, 0.6667, 0.5422], ["C", 0.0, 0.1667, 0.5422], ["Si", 0.1667, 0.5, 0.4999], ["Si", 0.3333, 0.8333, 0.4999], ["Si", 0.1667, 1.0, 0.4999], ["Si", 0.3333, 0.3333, 0.4999], ["Si", 0.5, 0.6667, 0.4999], ["Si", 0.5, 0.1667, 0.4999], ["Si", 0.6667, 0.5, 0.4999], ["Si", 0.8333, 0.8333, 0.4999], ["Si", 0.6667, 1.0, 0.4999], ["Si", 0.8333, 0.3333, 0.4999], ["Si", 0.0, 0.6667, 0.4999], ["Si", 0.0, 0.1667, 0.4999], ["C", 0.1667, 0.6667, 0.4858], ["C", 0.3333, 0.0, 0.4858], ["C", 0.1667, 0.1667, 0.4858], ["C", 0.3333, 0.5, 0.4858], ["C", 0.5, 0.8333, 0.4858], ["C", 0.5, 0.3333, 0.4858], ["C", 0.6667, 0.6667, 0.4858], ["C", 0.8333, 0.0, 0.4858], ["C", 0.6667, 0.1667, 0.4858], ["C", 0.8333, 0.5, 0.4858], ["C", 0.0, 0.8333, 0.4858], ["C", 0.0, 0.3333, 0.4858], ["Si", 0.1667, 0.6667, 0.4436], ["Si", 0.3333, 0.0, 0.4436], ["Si", 0.1667, 0.1667, 0.4436], ["Si", 0.3333, 0.5, 0.4436], ["Si", 0.5, 0.8333, 0.4436], ["Si", 0.5, 0.3333, 0.4436], ["Si", 0.6667, 0.6667, 0.4436], ["Si", 0.8333, 0.0, 0.4436], ["Si", 0.6667, 0.1667, 0.4436], ["Si", 0.8333, 0.5, 0.4436], ["Si", 0.0, 0.8333, 0.4436], ["Si", 0.0, 0.3333, 0.4436], ["C", 1.0, 0.5, 0.4296], ["C", 0.1667, 0.8333, 0.4296], ["C", 0.0, 0.0, 0.4296], ["C", 0.1667, 0.3333, 0.4296], ["C", 0.3333, 0.6667, 0.4296], ["C", 0.3333, 0.1667, 0.4296], ["C", 0.5, 0.5, 0.4296], ["C", 0.6667, 0.8333, 0.4296], ["C", 0.5, 1.0, 0.4296], ["C", 0.6667, 0.3333, 0.4296], ["C", 0.8333, 0.6667, 0.4296], ["C", 0.8333, 0.1667, 0.4296], ["Si", 1.0, 0.5, 0.3873], ["Si", 0.1667, 0.8333, 0.3873], ["Si", 0.0, 0.0, 0.3873], ["Si", 0.1667, 0.3333, 0.3873], ["Si", 0.3333, 0.6667, 0.3873], ["Si", 0.3333, 0.1667, 0.3873], ["Si", 0.5, 0.5, 0.3873], ["Si", 0.6667, 0.8333, 0.3873], ["Si", 0.5, 1.0, 0.3873], ["Si", 0.6667, 0.3333, 0.3873], ["Si", 0.8333, 0.6667, 0.3873], ["Si", 0.8333, 0.1667, 0.3873], ["C", 0.1667, 0.6667, 0.3732], ["C", 0.3333, 0.0, 0.3732], ["C", 0.1667, 0.1667, 0.3732], ["C", 0.3333, 0.5, 0.3732], ["C", 0.5, 0.8333, 0.3732], ["C", 0.5, 0.3333, 0.3732], ["C", 0.6667, 0.6667, 0.3732], ["C", 0.8333, 0.0, 0.3732], ["C", 0.6667, 0.1667, 0.3732], ["C", 0.8333, 0.5, 0.3732], ["C", 0.0, 0.8333, 0.3732], ["C", 0.0, 0.3333, 0.3732], ["H", 0.1667, 0.6667, 0.3493], ["H", 0.3333, 0.0, 0.3493], ["H", 0.1667, 0.1667, 0.3493], ["H", 0.3333, 0.5, 0.3493], ["H", 0.5, 0.8333, 0.3493], ["H", 0.5, 0.3333, 0.3493], ["H", 0.6667, 0.6667, 0.3493], ["H", 0.8333, 0.0, 0.3493], ["H", 0.6667, 0.1667, 0.3493], ["H", 0.8333, 0.5, 0.3493], ["H", 0.0, 0.8333, 0.3493], ["H", 0.0, 0.3333, 0.3493], ["Si", 0.9939, 0.4998, 0.0002], ["Si", 0.1721, 0.8351, 0.0008], ["Si", 0.9988, 0.9966, 0.0015], ["Si", 0.164, 0.3317, 0.9979], ["Si", 0.3303, 0.6719, 0.9999], ["Si", 0.3312, 0.163, 0.9972], ["Si", 0.5028, 0.5091, 0.9995], ["Si", 0.6632, 0.8314, 0.0029], ["Si", 0.5079, 0.0069, 0.9991], ["Si", 0.6714, 0.3358, 0.0017], ["Si", 0.8362, 0.6738, 0.002], ["Si", 0.836, 0.1657, 0.0014], ["C", 0.1628, 0.6649, 0.0141], ["C", 0.3377, 0.0023, 0.0136], ["C", 0.1662, 0.166, 0.0129], ["C", 0.3314, 0.5022, 0.0122], ["C", 0.498, 0.8355, 0.0145], ["C", 0.4992, 0.3352, 0.0112], ["C", 0.6681, 0.6678, 0.0158], ["C", 0.8332, 0.9979, 0.015], ["C", 0.6706, 0.1694, 0.0151], ["C", 0.8329, 0.5049, 0.015], ["C", 0.0056, 0.8357, 0.0148], ["C", 0.0006, 0.3358, 0.0137], ["Si", 0.1659, 0.666, 0.0564], ["Si", 0.3343, 0.0008, 0.0559], ["Si", 0.1668, 0.1666, 0.0557], ["Si", 0.3326, 0.5003, 0.0555], ["Si", 0.4991, 0.8338, 0.0565], ["Si", 0.4993, 0.3334, 0.0553], ["Si", 0.6666, 0.6663, 0.0572], ["Si", 0.8335, 0.9998, 0.0569], ["Si", 0.6671, 0.1667, 0.0567], ["Si", 0.8333, 0.5008, 0.0569], ["Si", 0.0015, 0.834, 0.0569], ["Si", 0.0005, 0.3341, 0.0561], ["C", 0.1667, 0.5, 0.0702], ["C", 0.3333, 0.8333, 0.0702], ["C", 0.1667, 1.0, 0.0702], ["C", 0.3333, 0.3333, 0.0702], ["C", 0.5, 0.6667, 0.0702], ["C", 0.5, 0.1667, 0.0702], ["C", 0.6667, 0.5, 0.0702], ["C", 0.8333, 0.8333, 0.0702], ["C", 0.6667, 1.0, 0.0702], ["C", 0.8333, 0.3333, 0.0702], ["C", 0.0, 0.6667, 0.0702], ["C", 0.0, 0.1667, 0.0702], ["Si", 0.1667, 0.5, 0.1125], ["Si", 0.3333, 0.8333, 0.1125], ["Si", 0.1667, 1.0, 0.1125], ["Si", 0.3333, 0.3333, 0.1125], ["Si", 0.5, 0.6667, 0.1125], ["Si", 0.5, 0.1667, 0.1125], ["Si", 0.6667, 0.5, 0.1125], ["Si", 0.8333, 0.8333, 0.1125], ["Si", 0.6667, 1.0, 0.1125], ["Si", 0.8333, 0.3333, 0.1125], ["Si", 0.0, 0.6667, 0.1125], ["Si", 0.0, 0.1667, 0.1125], ["C", 0.1667, 0.6667, 0.1266], ["C", 0.3333, 0.0, 0.1266], ["C", 0.1667, 0.1667, 0.1266], ["C", 0.3333, 0.5, 0.1266], ["C", 0.5, 0.8333, 0.1266], ["C", 0.5, 0.3333, 0.1266], ["C", 0.6667, 0.6667, 0.1266], ["C", 0.8333, 0.0, 0.1266], ["C", 0.6667, 0.1667, 0.1266], ["C", 0.8333, 0.5, 0.1266], ["C", 0.0, 0.8333, 0.1266], ["C", 0.0, 0.3333, 0.1266], ["Si", 0.1667, 0.6667, 0.1688], ["Si", 0.3333, 0.0, 0.1688], ["Si", 0.1667, 0.1667, 0.1688], ["Si", 0.3333, 0.5, 0.1688], ["Si", 0.5, 0.8333, 0.1688], ["Si", 0.5, 0.3333, 0.1688], ["Si", 0.6667, 0.6667, 0.1688], ["Si", 0.8333, 0.0, 0.1688], ["Si", 0.6667, 0.1667, 0.1688], ["Si", 0.8333, 0.5, 0.1688], ["Si", 0.0, 0.8333, 0.1688], ["Si", 0.0, 0.3333, 0.1688], ["C", 1.0, 0.5, 0.1827], ["C", 0.1667, 0.8333, 0.1827], ["C", 0.0, 0.0, 0.1827], ["C", 0.1667, 0.3333, 0.1827], ["C", 0.3333, 0.6667, 0.1827], ["C", 0.3333, 0.1667, 0.1827], ["C", 0.5, 0.5, 0.1827], ["C", 0.6667, 0.8333, 0.1827], ["C", 0.5, 1.0, 0.1827], ["C", 0.6667, 0.3333, 0.1827], ["C", 0.8333, 0.6667, 0.1827], ["C", 0.8333, 0.1667, 0.1827], ["Si", 1.0, 0.5, 0.2251], ["Si", 0.1667, 0.8333, 0.2251], ["Si", 0.0, 0.0, 0.2251], ["Si", 0.1667, 0.3333, 0.2251], ["Si", 0.3333, 0.6667, 0.2251], ["Si", 0.3333, 0.1667, 0.2251], ["Si", 0.5, 0.5, 0.2251], ["Si", 0.6667, 0.8333, 0.2251], ["Si", 0.5, 1.0, 0.2251], ["Si", 0.6667, 0.3333, 0.2251], ["Si", 0.8333, 0.6667, 0.2251], ["Si", 0.8333, 0.1667, 0.2251], ["C", 0.1667, 0.6667, 0.2392], ["C", 0.3333, 0.0, 0.2392], ["C", 0.1667, 0.1667, 0.2392], ["C", 0.3333, 0.5, 0.2392], ["C", 0.5, 0.8333, 0.2392], ["C", 0.5, 0.3333, 0.2392], ["C", 0.6667, 0.6667, 0.2392], ["C", 0.8333, 0.0, 0.2392], ["C", 0.6667, 0.1667, 0.2392], ["C", 0.8333, 0.5, 0.2392], ["C", 0.0, 0.8333, 0.2392], ["C", 0.0, 0.3333, 0.2392], ["H", 0.1667, 0.6667, 0.2631], ["H", 0.3333, 0.0, 0.2631], ["H", 0.1667, 0.1667, 0.2631], ["H", 0.3333, 0.5, 0.2631], ["H", 0.5, 0.8333, 0.2631], ["H", 0.5, 0.3333, 0.2631], ["H", 0.6667, 0.6667, 0.2631], ["H", 0.8333, 0.0, 0.2631], ["H", 0.6667, 0.1667, 0.2631], ["H", 0.8333, 0.5, 0.2631], ["H", 0.0, 0.8333, 0.2631], ["H", 0.0, 0.3333, 0.2631], ["O", 0.1815, 0.9449, 0.8764], ["O", 0.9905, 0.5063, 0.6504], ["Sc", 0.8479, 0.2034, 0.7957], ["O", 0.7258, 0.6018, 0.8976], ["N", 0.8253, 0.662, 0.6537], ["Sc", 0.3868, 0.1476, 0.7739], ["B", 0.5996, 0.9936, 0.8147], ["O", 0.1477, 0.3116, 0.9621], ["O", 0.8156, 0.3831, 0.788], ["O", 0.3197, 0.8365, 0.7008], ["Sc", 0.019, 0.1574, 0.9341], ["N", 0.4877, 0.2039, 0.8977], ["O", 0.8073, 0.3885, 0.9198], ["O", 0.2052, 0.7818, 0.7934], ["Sc", 0.4994, 0.8578, 0.6731], ["Sc", 0.4828, 0.8088, 0.9006], ["B", 0.3795, 0.7755, 0.8414], ["B", 0.1268, 0.4531, 0.7304], ["O", 0.8441, 0.1547, 0.9652], ["O", 0.3444, 0.1691, 0.65], ["O", 0.5218, 0.7761, 0.7461], ["O", 0.7278, 0.4935, 0.8396], ["O", 0.8491, 0.8321, 0.9216], ["O", 0.3209, 0.8412, 0.9213], ["O", 0.4246, 0.5187, 0.7394], ["O", 0.0004, 0.9604, 0.7591], ["B", 0.5767, 0.6857, 0.9497], ["O", 0.6732, 0.6768, 0.7961], ["Sc", 0.6853, 0.4163, 0.8848], ["O", 0.7395, 0.2575, 0.6908], ["Sc", 0.5934, 0.0346, 0.7406], ["O", 0.5953, 0.214, 0.7651], ["Sc", 0.7228, 0.7398, 0.6788], ["O", 0.6678, 0.0158, 0.6975], ["B", 0.7043, 0.3519, 0.7697], ["N", 0.9954, 0.0262, 0.6501], ["Sc", 0.1402, 0.8333, 0.8339], ["O", 0.704, 0.3403, 0.9654], ["O", 0.024, 0.0938, 0.8012], ["Sc", 0.1541, 0.6695, 0.6755], ["O", 0.1175, 0.3323, 0.7433], ["B", 0.4836, 0.6613, 0.7277], ["O", 0.9784, 0.85, 0.8083], ["Sc", 0.8171, 0.6237, 0.7967], ["B", 0.2776, 0.7877, 0.9491], ["B", 0.8534, 0.4898, 0.8416], ["O", 0.3276, 0.3298, 0.7003], ["O", 0.2329, 0.7052, 0.8456], ["O", 0.7502, 0.6358, 0.7183], ["O", 0.5027, 0.5173, 0.6495], ["Sc", 0.9372, 0.0897, 0.7313], ["O", 0.9172, 0.12, 0.8443], ["O", 0.6779, 0.9678, 0.7941], ["Sc", 0.1321, 0.5669, 0.8044], ["Sc", 0.9668, 0.8109, 0.725], ["O", 0.5041, 0.6808, 0.6975], ["O", 0.0563, 0.3543, 0.8041], ["O", 0.3227, 0.7003, 0.9632], ["O", 0.5038, 0.0227, 0.65], ["B", 0.7472, 0.1444, 0.6797], ["O", 0.4691, 0.755, 0.8595], ["N", 0.8315, 0.1442, 0.6536], ["O", 0.8608, 0.9003, 0.7084], ["O", 0.5159, 0.5511, 0.9636], ["B", 0.6799, 0.4963, 0.7276], ["Sc", 0.2353, 0.3658, 0.7835], ["B", 0.306, 0.9556, 0.7072], ["Sc", 0.8154, 0.4908, 0.6754], ["O", 0.3185, 0.1415, 0.9612], ["O", 0.3323, 0.2751, 0.7516], ["N", 0.4449, 0.8771, 0.8161], ["O", 0.69, 0.4674, 0.7583], ["O", 0.3236, 0.5718, 0.7958], ["O", 0.1887, 0.8315, 0.9636], ["Sc", 0.526, 0.2169, 0.6783], ["B", 0.3499, 0.8723, 0.7916], ["O", 0.6619, 0.3481, 0.6467], ["O", 0.649, 0.8331, 0.6486], ["O", 0.168, 0.825, 0.6494], ["O", 0.8521, 0.3886, 0.861], ["O", 0.9675, 0.6723, 0.7589], ["Sc", 0.5374, 0.7367, 0.7903], ["B", 0.889, 0.8307, 0.95], ["O", 0.8463, 0.703, 0.9653], ["N", 0.5825, 0.7059, 0.9182], ["O", 0.1846, 0.5122, 0.7036], ["O", 0.147, 0.1069, 0.9052], ["B", 0.0143, 0.6061, 0.7398], ["O", 0.0802, 0.5309, 0.75], ["Sc", 0.2953, 0.045, 0.9222], ["O", 0.9972, 0.6236, 0.7093], ["B", 0.8336, 0.4235, 0.9488], ["O", 0.8062, 0.1405, 0.7518], ["O", 0.9773, 0.9684, 0.9637], ["O", 0.404, 0.9603, 0.7674], ["B", 0.9418, 0.1112, 0.6639], ["O", 0.616, 0.3927, 0.7068], ["O", 0.5319, 0.0256, 0.9632], ["B", 0.9979, 0.9596, 0.7896], ["Sc", 0.3323, 0.489, 0.6733], ["Sc", 0.8063, 0.1798, 0.8684], ["O", 0.6692, 0.1221, 0.8295], ["O", 0.9733, 0.6014, 0.8275], ["B", 0.3613, 0.3721, 0.729], ["O", 0.2901, 0.0413, 0.8164], ["O", 0.1868, 0.3302, 0.6484], ["O", 0.3257, 0.6679, 0.6501], ["O", 0.0091, 0.1715, 0.6915], ["B", 0.0302, 0.1159, 0.8329], ["B", 0.2651, 0.1503, 0.8252], ["B", 0.716, 0.7091, 0.9104], ["O", 0.4331, 0.0808, 0.7146], ["B", 0.1543, 0.0577, 0.8767], ["O", 0.6498, 0.8126, 0.9666], ["B", 0.5341, 0.1125, 0.8912], ["Sc", 0.1749, 0.1295, 0.6768], ["N", 0.6051, 0.0388, 0.8936], ["Sc", 0.7048, 0.1553, 0.9355], ["O", 0.9652, 0.4973, 0.9633], ["O", 0.3337, 0.2707, 0.808], ["O", 0.1771, 0.9596, 0.7068], ["O", 0.8831, 0.1768, 0.9088], ["N", 0.1543, 0.127, 0.8481]]}, "structure_after_r2scan": {"lattice_angstrom": [[9.228, 5.328, 0.0], [-9.228, 5.328, 0.0], [0.0, 0.0, 44.75]], "sites_fractional": [["Si", 0.9976, 0.497, 0.6126], ["Si", 0.1659, 0.8305, 0.6133], ["Si", 0.9989, 0.9999, 0.612], ["Si", 0.1698, 0.3306, 0.612], ["Si", 0.3307, 0.664, 0.6117], ["Si", 0.3345, 0.1657, 0.6122], ["Si", 0.5026, 0.5023, 0.6128], ["Si", 0.6658, 0.8316, 0.6115], ["Si", 0.4999, 0.004, 0.6125], ["Si", 0.6666, 0.3354, 0.6101], ["Si", 0.8338, 0.6656, 0.6149], ["Si", 0.8316, 0.1613, 0.6142], ["C", 0.165, 0.6637, 0.5984], ["C", 0.3326, 0.9988, 0.5987], ["C", 0.1684, 0.165, 0.5978], ["C", 0.3344, 0.5003, 0.5983], ["C", 0.498, 0.834, 0.5991], ["C", 0.4986, 0.3336, 0.5981], ["C", 0.6685, 0.6668, 0.5985], ["C", 0.8313, 0.9983, 0.5979], ["C", 0.6683, 0.167, 0.5988], ["C", 0.8345, 0.5008, 0.5981], ["C", 0.0001, 0.8324, 0.5995], ["C", 0.9995, 0.33, 0.5998], ["Si", 0.1661, 0.6658, 0.5563], ["Si", 0.3328, 0.9997, 0.5564], ["Si", 0.1673, 0.1662, 0.5561], ["Si", 0.3336, 0.5001, 0.5562], ["Si", 0.4993, 0.8334, 0.5563], ["Si", 0.4991, 0.3335, 0.5561], ["Si", 0.6675, 0.6666, 0.5564], ["Si", 0.833, 0.9997, 0.5562], ["Si", 0.6675, 0.1664, 0.5563], ["Si", 0.8339, 0.5008, 0.5562], ["Si", 0.9996, 0.8328, 0.5569], ["Si", 0.9995, 0.3324, 0.5568], ["C", 0.1667, 0.5, 0.5422], ["C", 0.3333, 0.8333, 0.5422], ["C", 0.1667, 1.0, 0.5422], ["C", 0.3333, 0.3333, 0.5422], ["C", 0.5, 0.6667, 0.5422], ["C", 0.5, 0.1667, 0.5422], ["C", 0.6667, 0.5, 0.5422], ["C", 0.8333, 0.8333, 0.5422], ["C", 0.6667, 1.0, 0.5422], ["C", 0.8333, 0.3333, 0.5422], ["C", 0.0, 0.6667, 0.5422], ["C", 0.0, 0.1667, 0.5422], ["Si", 0.1667, 0.5, 0.4999], ["Si", 0.3333, 0.8333, 0.4999], ["Si", 0.1667, 1.0, 0.4999], ["Si", 0.3333, 0.3333, 0.4999], ["Si", 0.5, 0.6667, 0.4999], ["Si", 0.5, 0.1667, 0.4999], ["Si", 0.6667, 0.5, 0.4999], ["Si", 0.8333, 0.8333, 0.4999], ["Si", 0.6667, 1.0, 0.4999], ["Si", 0.8333, 0.3333, 0.4999], ["Si", 0.0, 0.6667, 0.4999], ["Si", 0.0, 0.1667, 0.4999], ["C", 0.1667, 0.6667, 0.4858], ["C", 0.3333, 0.0, 0.4858], ["C", 0.1667, 0.1667, 0.4858], ["C", 0.3333, 0.5, 0.4858], ["C", 0.5, 0.8333, 0.4858], ["C", 0.5, 0.3333, 0.4858], ["C", 0.6667, 0.6667, 0.4858], ["C", 0.8333, 0.0, 0.4858], ["C", 0.6667, 0.1667, 0.4858], ["C", 0.8333, 0.5, 0.4858], ["C", 0.0, 0.8333, 0.4858], ["C", 0.0, 0.3333, 0.4858], ["Si", 0.1667, 0.6667, 0.4436], ["Si", 0.3333, 0.0, 0.4436], ["Si", 0.1667, 0.1667, 0.4436], ["Si", 0.3333, 0.5, 0.4436], ["Si", 0.5, 0.8333, 0.4436], ["Si", 0.5, 0.3333, 0.4436], ["Si", 0.6667, 0.6667, 0.4436], ["Si", 0.8333, 0.0, 0.4436], ["Si", 0.6667, 0.1667, 0.4436], ["Si", 0.8333, 0.5, 0.4436], ["Si", 0.0, 0.8333, 0.4436], ["Si", 0.0, 0.3333, 0.4436], ["C", 1.0, 0.5, 0.4296], ["C", 0.1667, 0.8333, 0.4296], ["C", 0.0, 0.0, 0.4296], ["C", 0.1667, 0.3333, 0.4296], ["C", 0.3333, 0.6667, 0.4296], ["C", 0.3333, 0.1667, 0.4296], ["C", 0.5, 0.5, 0.4296], ["C", 0.6667, 0.8333, 0.4296], ["C", 0.5, 1.0, 0.4296], ["C", 0.6667, 0.3333, 0.4296], ["C", 0.8333, 0.6667, 0.4296], ["C", 0.8333, 0.1667, 0.4296], ["Si", 1.0, 0.5, 0.3873], ["Si", 0.1667, 0.8333, 0.3873], ["Si", 0.0, 0.0, 0.3873], ["Si", 0.1667, 0.3333, 0.3873], ["Si", 0.3333, 0.6667, 0.3873], ["Si", 0.3333, 0.1667, 0.3873], ["Si", 0.5, 0.5, 0.3873], ["Si", 0.6667, 0.8333, 0.3873], ["Si", 0.5, 1.0, 0.3873], ["Si", 0.6667, 0.3333, 0.3873], ["Si", 0.8333, 0.6667, 0.3873], ["Si", 0.8333, 0.1667, 0.3873], ["C", 0.1667, 0.6667, 0.3732], ["C", 0.3333, 0.0, 0.3732], ["C", 0.1667, 0.1667, 0.3732], ["C", 0.3333, 0.5, 0.3732], ["C", 0.5, 0.8333, 0.3732], ["C", 0.5, 0.3333, 0.3732], ["C", 0.6667, 0.6667, 0.3732], ["C", 0.8333, 0.0, 0.3732], ["C", 0.6667, 0.1667, 0.3732], ["C", 0.8333, 0.5, 0.3732], ["C", 0.0, 0.8333, 0.3732], ["C", 0.0, 0.3333, 0.3732], ["H", 0.1667, 0.6667, 0.3493], ["H", 0.3333, 0.0, 0.3493], ["H", 0.1667, 0.1667, 0.3493], ["H", 0.3333, 0.5, 0.3493], ["H", 0.5, 0.8333, 0.3493], ["H", 0.5, 0.3333, 0.3493], ["H", 0.6667, 0.6667, 0.3493], ["H", 0.8333, 0.0, 0.3493], ["H", 0.6667, 0.1667, 0.3493], ["H", 0.8333, 0.5, 0.3493], ["H", 0.0, 0.8333, 0.3493], ["H", 0.0, 0.3333, 0.3493], ["Si", 0.9931, 0.4983, 0.9999], ["Si", 0.1712, 0.8339, 0.0006], ["Si", 0.9973, 0.9948, 0.0011], ["Si", 0.1634, 0.3308, 0.9976], ["Si", 0.3295, 0.6699, 0.9997], ["Si", 0.3298, 0.1618, 0.997], ["Si", 0.5018, 0.507, 0.9993], ["Si", 0.6618, 0.8297, 0.0023], ["Si", 0.5061, 0.0054, 0.9988], ["Si", 0.6701, 0.3342, 0.0014], ["Si", 0.8348, 0.6717, 0.0018], ["Si", 0.8356, 0.1645, 0.0011], ["C", 0.162, 0.6637, 0.0138], ["C", 0.3364, 0.0013, 0.0134], ["C", 0.1649, 0.1647, 0.0127], ["C", 0.3309, 0.5008, 0.0121], ["C", 0.4973, 0.8344, 0.0141], ["C", 0.4985, 0.3338, 0.0111], ["C", 0.6671, 0.6666, 0.0156], ["C", 0.8319, 0.9963, 0.0146], ["C", 0.6698, 0.1681, 0.0147], ["C", 0.8319, 0.5034, 0.0148], ["C", 0.0046, 0.8342, 0.0145], ["C", 0.0002, 0.3349, 0.0135], ["Si", 0.1656, 0.6656, 0.0562], ["Si", 0.3341, 0.0005, 0.0558], ["Si", 0.1663, 0.1661, 0.0555], ["Si", 0.3324, 0.5001, 0.0554], ["Si", 0.4991, 0.8336, 0.0562], ["Si", 0.4992, 0.3332, 0.0552], ["Si", 0.6665, 0.6661, 0.057], ["Si", 0.8331, 0.9994, 0.0567], ["Si", 0.667, 0.1665, 0.0565], ["Si", 0.8331, 0.5007, 0.0567], ["Si", 0.0014, 0.8338, 0.0567], ["Si", 0.0004, 0.334, 0.0559], ["C", 0.1667, 0.5, 0.0702], ["C", 0.3333, 0.8333, 0.0702], ["C", 0.1667, 1.0, 0.0702], ["C", 0.3333, 0.3333, 0.0702], ["C", 0.5, 0.6667, 0.0702], ["C", 0.5, 0.1667, 0.0702], ["C", 0.6667, 0.5, 0.0702], ["C", 0.8333, 0.8333, 0.0702], ["C", 0.6667, 1.0, 0.0702], ["C", 0.8333, 0.3333, 0.0702], ["C", 0.0, 0.6667, 0.0702], ["C", 0.0, 0.1667, 0.0702], ["Si", 0.1667, 0.5, 0.1125], ["Si", 0.3333, 0.8333, 0.1125], ["Si", 0.1667, 1.0, 0.1125], ["Si", 0.3333, 0.3333, 0.1125], ["Si", 0.5, 0.6667, 0.1125], ["Si", 0.5, 0.1667, 0.1125], ["Si", 0.6667, 0.5, 0.1125], ["Si", 0.8333, 0.8333, 0.1125], ["Si", 0.6667, 1.0, 0.1125], ["Si", 0.8333, 0.3333, 0.1125], ["Si", 0.0, 0.6667, 0.1125], ["Si", 0.0, 0.1667, 0.1125], ["C", 0.1667, 0.6667, 0.1266], ["C", 0.3333, 0.0, 0.1266], ["C", 0.1667, 0.1667, 0.1266], ["C", 0.3333, 0.5, 0.1266], ["C", 0.5, 0.8333, 0.1266], ["C", 0.5, 0.3333, 0.1266], ["C", 0.6667, 0.6667, 0.1266], ["C", 0.8333, 0.0, 0.1266], ["C", 0.6667, 0.1667, 0.1266], ["C", 0.8333, 0.5, 0.1266], ["C", 0.0, 0.8333, 0.1266], ["C", 0.0, 0.3333, 0.1266], ["Si", 0.1667, 0.6667, 0.1688], ["Si", 0.3333, 0.0, 0.1688], ["Si", 0.1667, 0.1667, 0.1688], ["Si", 0.3333, 0.5, 0.1688], ["Si", 0.5, 0.8333, 0.1688], ["Si", 0.5, 0.3333, 0.1688], ["Si", 0.6667, 0.6667, 0.1688], ["Si", 0.8333, 0.0, 0.1688], ["Si", 0.6667, 0.1667, 0.1688], ["Si", 0.8333, 0.5, 0.1688], ["Si", 0.0, 0.8333, 0.1688], ["Si", 0.0, 0.3333, 0.1688], ["C", 1.0, 0.5, 0.1827], ["C", 0.1667, 0.8333, 0.1827], ["C", 0.0, 0.0, 0.1827], ["C", 0.1667, 0.3333, 0.1827], ["C", 0.3333, 0.6667, 0.1827], ["C", 0.3333, 0.1667, 0.1827], ["C", 0.5, 0.5, 0.1827], ["C", 0.6667, 0.8333, 0.1827], ["C", 0.5, 1.0, 0.1827], ["C", 0.6667, 0.3333, 0.1827], ["C", 0.8333, 0.6667, 0.1827], ["C", 0.8333, 0.1667, 0.1827], ["Si", 1.0, 0.5, 0.2251], ["Si", 0.1667, 0.8333, 0.2251], ["Si", 0.0, 0.0, 0.2251], ["Si", 0.1667, 0.3333, 0.2251], ["Si", 0.3333, 0.6667, 0.2251], ["Si", 0.3333, 0.1667, 0.2251], ["Si", 0.5, 0.5, 0.2251], ["Si", 0.6667, 0.8333, 0.2251], ["Si", 0.5, 1.0, 0.2251], ["Si", 0.6667, 0.3333, 0.2251], ["Si", 0.8333, 0.6667, 0.2251], ["Si", 0.8333, 0.1667, 0.2251], ["C", 0.1667, 0.6667, 0.2392], ["C", 0.3333, 0.0, 0.2392], ["C", 0.1667, 0.1667, 0.2392], ["C", 0.3333, 0.5, 0.2392], ["C", 0.5, 0.8333, 0.2392], ["C", 0.5, 0.3333, 0.2392], ["C", 0.6667, 0.6667, 0.2392], ["C", 0.8333, 0.0, 0.2392], ["C", 0.6667, 0.1667, 0.2392], ["C", 0.8333, 0.5, 0.2392], ["C", 0.0, 0.8333, 0.2392], ["C", 0.0, 0.3333, 0.2392], ["H", 0.1667, 0.6667, 0.2631], ["H", 0.3333, 0.0, 0.2631], ["H", 0.1667, 0.1667, 0.2631], ["H", 0.3333, 0.5, 0.2631], ["H", 0.5, 0.8333, 0.2631], ["H", 0.5, 0.3333, 0.2631], ["H", 0.6667, 0.6667, 0.2631], ["H", 0.8333, 0.0, 0.2631], ["H", 0.6667, 0.1667, 0.2631], ["H", 0.8333, 0.5, 0.2631], ["H", 0.0, 0.8333, 0.2631], ["H", 0.0, 0.3333, 0.2631], ["O", 0.1718, 0.9263, 0.8773], ["O", 0.9931, 0.5009, 0.6498], ["Sc", 0.842, 0.1768, 0.7971], ["O", 0.7253, 0.5971, 0.8953], ["N", 0.8262, 0.6526, 0.6533], ["Sc", 0.3874, 0.1357, 0.7762], ["B", 0.5962, 0.9679, 0.8158], ["O", 0.149, 0.3125, 0.9617], ["O", 0.8131, 0.3609, 0.7879], ["O", 0.3237, 0.8253, 0.7008], ["Sc", 0.019, 0.1553, 0.9345], ["N", 0.4824, 0.1922, 0.8976], ["O", 0.8068, 0.3853, 0.9195], ["O", 0.1994, 0.7635, 0.7937], ["Sc", 0.5028, 0.8504, 0.6726], ["Sc", 0.4765, 0.7968, 0.9015], ["B", 0.3763, 0.7606, 0.8414], ["B", 0.1277, 0.4391, 0.7307], ["O", 0.8444, 0.1532, 0.9649], ["O", 0.3431, 0.1635, 0.6498], ["O", 0.5203, 0.7644, 0.7465], ["O", 0.7215, 0.4762, 0.8389], ["O", 0.8492, 0.8234, 0.9209], ["O", 0.315, 0.8315, 0.9209], ["O", 0.4297, 0.5084, 0.7389], ["O", 0.9937, 0.9442, 0.7589], ["B", 0.5768, 0.6811, 0.9495], ["O", 0.6673, 0.6499, 0.7931], ["Sc", 0.6792, 0.4049, 0.885], ["O", 0.742, 0.2505, 0.6904], ["Sc", 0.5856, 0.0196, 0.7396], ["O", 0.5922, 0.1982, 0.7639], ["Sc", 0.7214, 0.7268, 0.6782], ["O", 0.6733, 0.0085, 0.6973], ["B", 0.7047, 0.3337, 0.7692], ["N", 0.9994, 0.0226, 0.6495], ["Sc", 0.1326, 0.8128, 0.835], ["O", 0.7022, 0.3379, 0.9649], ["O", 0.0228, 0.077, 0.8014], ["Sc", 0.1568, 0.6614, 0.6752], ["O", 0.1176, 0.317, 0.7434], ["B", 0.4854, 0.6512, 0.7277], ["O", 0.9738, 0.8308, 0.8076], ["Sc", 0.8166, 0.6055, 0.7958], ["B", 0.2747, 0.7821, 0.949], ["B", 0.8455, 0.4704, 0.8415], ["O", 0.3286, 0.3163, 0.701], ["O", 0.2298, 0.6883, 0.8458], ["O", 0.7507, 0.6263, 0.7187], ["O", 0.5041, 0.5131, 0.6493], ["Sc", 0.9298, 0.0723, 0.7308], ["O", 0.9091, 0.1023, 0.8433], ["O", 0.6809, 0.9358, 0.7984], ["Sc", 0.1282, 0.5484, 0.8046], ["Sc", 0.967, 0.7971, 0.7249], ["O", 0.5053, 0.6736, 0.6975], ["O", 0.0503, 0.3349, 0.8044], ["O", 0.3205, 0.6951, 0.9628], ["O", 0.5062, 0.0163, 0.6497], ["B", 0.7514, 0.1382, 0.6795], ["O", 0.4689, 0.7479, 0.86], ["N", 0.8338, 0.1379, 0.6533], ["O", 0.8669, 0.8895, 0.7069], ["O", 0.5158, 0.5468, 0.9633], ["B", 0.6821, 0.4854, 0.7272], ["Sc", 0.226, 0.3421, 0.7845], ["B", 0.3083, 0.9437, 0.7071], ["Sc", 0.8184, 0.4808, 0.675], ["O", 0.3158, 0.1408, 0.9611], ["O", 0.3389, 0.265, 0.7525], ["N", 0.4394, 0.8564, 0.8154], ["O", 0.697, 0.4519, 0.7571], ["O", 0.3169, 0.5491, 0.7956], ["O", 0.1883, 0.8299, 0.9632], ["Sc", 0.526, 0.2089, 0.6775], ["B", 0.3441, 0.855, 0.7916], ["O", 0.6626, 0.3403, 0.6464], ["O", 0.6521, 0.8259, 0.6483], ["O", 0.1704, 0.8179, 0.6493], ["O", 0.8406, 0.3675, 0.8608], ["O", 0.9684, 0.6586, 0.7587], ["Sc", 0.5325, 0.7126, 0.7903], ["B", 0.8878, 0.826, 0.9496], ["O", 0.8446, 0.699, 0.965], ["N", 0.5832, 0.698, 0.9178], ["O", 0.1852, 0.4991, 0.7039], ["O", 0.1412, 0.0931, 0.9057], ["B", 0.0151, 0.5922, 0.7397], ["O", 0.0785, 0.5149, 0.75], ["Sc", 0.2914, 0.0349, 0.9236], ["O", 0.9985, 0.6105, 0.7092], ["B", 0.8324, 0.4208, 0.9486], ["O", 0.7942, 0.1118, 0.7535], ["O", 0.9753, 0.9647, 0.9631], ["O", 0.3977, 0.9465, 0.7677], ["B", 0.9429, 0.1036, 0.6636], ["O", 0.6185, 0.3856, 0.7056], ["O", 0.5266, 0.0219, 0.9627], ["B", 0.9934, 0.9419, 0.7894], ["Sc", 0.3336, 0.4781, 0.674], ["Sc", 0.7992, 0.1619, 0.8686], ["O", 0.6614, 0.1008, 0.8291], ["O", 0.9677, 0.5803, 0.8276], ["B", 0.3649, 0.3606, 0.7296], ["O", 0.2852, 0.0202, 0.8181], ["O", 0.1881, 0.328, 0.6482], ["O", 0.3279, 0.6611, 0.6499], ["O", 0.0076, 0.1606, 0.6916], ["B", 0.0239, 0.0969, 0.8333], ["B", 0.2577, 0.1276, 0.8266], ["B", 0.7161, 0.7014, 0.9097], ["O", 0.4363, 0.0698, 0.7134], ["B", 0.146, 0.0396, 0.8776], ["O", 0.6485, 0.8095, 0.9659], ["B", 0.5295, 0.1008, 0.892], ["Sc", 0.1736, 0.1153, 0.6776], ["N", 0.6013, 0.0278, 0.8944], ["Sc", 0.7022, 0.151, 0.9357], ["O", 0.9641, 0.4949, 0.9629], ["O", 0.328, 0.249, 0.8093], ["O", 0.1791, 0.946, 0.7066], ["O", 0.8814, 0.1685, 0.9086], ["N", 0.1454, 0.1057, 0.8486]]}, "definitions": "The barrier for holes is the channel's valence edge less the insulator's, and that for electrons is the insulator's conduction edge less the channel's. By our own rule, the glass's valence edge passes over one filled level for every 20 anions, which in oxides usually puts it 0.2 to 0.7 eV under the highest, and with nitrogen can put it further. Its conduction edge passes over up to as many empty levels that are spread over fewer than ten atoms.", "run_times": ["r²SCAN and HSE06 on the channel's crystal (8 atoms): 8 s on 16 vCPUs (Intel Xeon).", "melt, quench and vibrations of the glass with PET-MAD, 6 runs (121 atoms): 3,296 to 3,415 s each on 4 vCPUs (AMD EPYC).", "r²SCAN relaxation of the glass in the DFT code, 6 runs (121 atoms): 228 to 532 s each on 16 vCPUs (AMD EPYC).", "levels of the glass in the DFT code, once with HSE06 and twice with dielectric-dependent PBE0, 6 runs (121 atoms): 295 to 1,188 s each on 16 vCPUs (AMD EPYC, Intel Xeon).", "melt and quench of the insulator on the channel with PET-MAD, 10 runs (291 atoms): 1,593 to 5,458 s each on 16 vCPUs (AMD EPYC).", "r²SCAN relaxation of the stack in the DFT code, 10 runs (387 atoms): 239 to 724 s each on 16 vCPUs (AMD EPYC, Intel Xeon)."]}